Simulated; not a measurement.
{"formula": "C4H13NO6P2Zn", "space_group": "P-1", "property": "spin–orbit splittings at the band edges", "method": {"name": "r²SCAN with spin–orbit coupling", "program": "dft", "known_error": "In our tests on 11 semiconductors with no atom heavier than tellurium, r²SCAN's split-off energies were typically 5% under the measured ones (in Carrier and Wei, arXiv:cond-mat/0403409), while its gaps are usually too narrow, and its spin splittings have had only one test against measurement (Sakano et al., arXiv:1205.3005)."}, "notes": ["The bands, and so the gap, were made self-consistent with spin–orbit coupling, with no atom moved.", "The crystal has an inversion, which with time reversal keeps every level twofold, so no band's spins are split.", "Coordinates of k are in the reciprocal axes of the conventional cell.", "The remaining notes are on the crystal's structure and ground state.", "The gap in r²SCAN+rVV10 is typically 20 to 30% too narrow, by our tests."], "values": {"r²SCAN_gap_without_the_coupling_eV": 5.63, "r²SCAN_gap_with_the_coupling_eV": 5.63, "valence_top_at": "near k = (0.5, 0.21, −0.25)", "conduction_bottom_at": "Γ", "valence_spin_splitting_meV": 0, "valence_spin_splitting_coefficient_α_eV_Å": 0, "conduction_spin_splitting_meV": 0, "conduction_spin_splitting_coefficient_α_eV_Å": 0}, "structure": {"cell": {"a": 4.802, "b": 9.891, "c": 10.291, "alpha": 94.08, "beta": 97.98, "gamma": 90.57}, "sites": [["N", "2i", 0.1504, 0.0557, 0.1905], ["H", "2i", 0.0593, 0.4176, 0.3471], ["H", "2i", -0.0084, 0.0608, 0.2485], ["H", "2i", 0.0974, 0.6247, 0.2287], ["H", "2i", 0.066, 0.4841, 0.9037], ["H", "2i", 0.1059, 0.1194, 0.114], ["H", "2i", 0.1583, 0.9579, 0.1508], ["H", "2i", 0.1839, 0.6761, 0.7683], ["H", "2i", 0.2618, 0.579, 0.4858], ["H", "2i", 0.3118, 0.3953, 0.6527], ["H", "2i", 0.3384, 0.0826, 0.2482], ["H", "2i", 0.32, 0.7267, 0.0068], ["H", "2i", 0.4676, 0.3408, 0.4013], ["H", "2i", 0.5032, 0.4904, 0.7888], ["Zn", "2i", 0.3504, 0.1116, 0.6288], ["C", "2i", 0.1068, 0.4073, 0.827], ["C", "2i", 0.1658, 0.5988, 0.6859], ["C", "2i", 0.292, 0.4681, 0.7362], ["C", "2i", 0.3041, 0.6498, 0.5732], ["P", "2i", 0.1809, 0.8135, 0.5288], ["P", "2i", 0.2347, 0.2608, 0.9079], ["O", "2i", 0.001, 0.2097, 0.9785], ["O", "2i", 0.1406, 0.1914, 0.4827], ["O", "2i", 0.2666, 0.8484, 0.3973], ["O", "2i", 0.3039, 0.9155, 0.6441], ["O", "2i", 0.3391, 0.1554, 0.8126], ["O", "2i", 0.5044, 0.6924, 0.986]], "relaxed_in": "r²SCAN+rVV10", "starting_structure": "a measured one from the Crystallography Open Database"}, "ground_state": {"method": "r²SCAN+rVV10", "program": "dft", "energy_above_hull_meV_per_atom": 24, "magnetic_order": "none"}, "notes_on_the_results": {"notes": ["Without the coupling, neither edge is a threefold level that lies clear of the other bands, so no split-off energy is given."]}, "run_times": {"this_property": ["r²SCAN single point, 2 runs (54 atoms): 7 s (20 k-points) and 20 s (84 k-points) on 16 vCPUs (AMD EPYC).", "r²SCAN single point with band energies, 2 runs (54 atoms, 20 k-points): 13 s (bands at 23 k-points) and 27 s (bands at 87 k-points) on 16 vCPUs (AMD EPYC).", "r²SCAN+SOC single point with band energies (54 atoms, 20 k-points, with a search for the band edges over many further k-points): 35 s on 16 vCPUs (AMD EPYC).", "Together these used 27 vCPU-minutes."]}}